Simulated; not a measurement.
{"formula": "GdPd", "space_group": "Cmcm", "property": "magnetic moments under pressure", "method": {"name": "r²SCAN, from cells of slightly less and more volume with the shape and atoms relaxed, at 0 K", "program": "dft", "known_error": "In our tests of r²SCAN on three strongly magnetic metals, the net moment's fall with pressure was within 12% of the measured one in two of them, but three times too small in YFe₂, and in 29 crystals whose d ln m/d ln V was 1 or more, another meta-GGA found no magnetic order in half, and typically differed by a factor of two in the rest."}, "notes": ["The remaining notes are on the crystal's structure and ground state.", "r²SCAN can choose the wrong magnetic order in a metal."], "caution": "The crystal's structure or ground state is in some doubt; see the notes after the results.", "values": {"log_moment_slope_with_log_volume": 0.07, "hydrostatic_bulk_modulus_GPa": 84.4}, "structure": {"cell": {"a": 3.781, "b": 10.667, "c": 4.533}, "sites": [["Gd", "4c", 0, 0.1375, 0.25], ["Pd", "4c", 0, 0.4145, 0.25]], "relaxed_in": "r²SCAN", "starting_structure": "a measured one from the Crystallography Open Database"}, "ground_state": {"method": "r²SCAN", "program": "dft", "energy_above_hull_meV_per_atom": 0, "magnetic_order": "ferromagnetic", "kind_of_order_is_decided_in_this_method": false}, "notes_on_the_results": {"notes": ["With 2% less and more volume (steps of 0.02 in ln V), and the shape and atoms relaxed, in the same magnetic order, the pressure changes by +1.75 and −1.62 GPa, which is a bulk modulus of 84.4 GPa. Each 1% of volume changes a by 0.47%, b by 0.33% and c by 0.20%.", "The integral of the spin density's size, which is 3.77 μB per atom, changes by −0.16% when squeezed and by +0.14% when stretched, so d ln m/d ln V is 0.07. The net moment changes by −0.008 and +0.006 μB per formula unit.", "The remaining notes are on the crystal's structure and ground state.", "The magnetic order is undecided, since the lowest states are too close to rank with confidence."]}, "run_times": {"this_property": ["r²SCAN relaxation in a fixed cell, 6 runs (4 atoms, 2,352 k-points, spin-polarised): from 25 s (1 step) to 57 s (4 steps) on 16 vCPUs (AMD EPYC), summing to 3.8 min."]}}